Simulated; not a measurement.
{"formula": "CuCo4InSe8", "space_group": "F-43m", "property": "refractive index and optical absorption", "method": {"name": "r²SCAN by independent particles, moved to HSE06's gap, without excitons, local fields, phonons or spin–orbit coupling", "program": "dft"}, "notes": ["The onsets share the error of HSE06's gap. In our tests on eight compounds of Cr, Fe, Co or Ni without moments, HSE06's gap was always wider than the measured one, by 0.5 to 2.3 eV, about as much as it lay above plain r²SCAN's.", "Coordinates of k are in the reciprocal axes of the conventional cell.", "The remaining notes are on the crystal's structure and ground state.", "r²SCAN puts Cu's and Ag's filled d levels too high, so such a compound's gap is typically 0.6 to 1.1 eV too narrow, and can close."], "caution": "Some of these results are doubtful; see the notes after them.", "structure": {"cell": {"a": 10.216}, "sites": [["Cu", "4a", 0, 0, 0], ["Co", "16e", 0.6277, 0.6277, 0.6277], ["In", "4c", 0.25, 0.25, 0.25], ["Se", "16e", 0.3935, 0.3935, 0.3935], ["Se", "16e", 0.8612, 0.8612, 0.8612]], "relaxed_in": "r²SCAN", "starting_structure": "a calculated one, made by putting other elements into a structure from the Materials Project or the Crystallography Open Database and relaxing it with the learned potential PET-OMat"}, "values": {"refractive_index_at_long_wavelengths": 3.63, "electronic_permittivity": 13.2, "refractive_index_at_589_nm": 5.11, "abbe_number": null, "onset_of_direct_absorption_at_1_per_μm_eV": 1.62, "onset_above_band_gap_eV": 0.74, "onset_of_direct_absorption_at_10_per_μm_eV": 1.91, "direct_absorption_at_589_nm_per_μm": 28, "efficiency_of_an_ideal_solar_cell_0.5_μm_thick_by_direct_absorption_percent": 13.0}, "ground_state": {"method": "r²SCAN", "program": "dft", "energy_above_hull_meV_per_atom": 29, "magnetic_order": "none"}, "notes_on_the_results": {"notes": ["The shift to HSE06's gap, of 0.87 eV, is probably set by d or f levels. It would then be false for the other transitions, and this spectrum far from the real one.", "Every transition is moved up by 0.87 eV, which makes the least direct gap 1.60 eV, as in HSE06. The band gap in HSE06 is 0.88 eV, and without phonons nothing is absorbed between the two.", "The transition across r²SCAN's least direct gap, at a point near k = (0.72, 0, 0), is weak: its Kane energy 2|p|²/m is 0.09 eV, as a mean over polarisations. That is summed over the 2 transitions within about 0.03 eV of the lowest. The first transition at that point whose mean Kane energy is 1 eV or more lies 0.50 eV higher.", "Up to 9 eV, the mean ε₂, smoothed by 0.1 eV, has a peak of 21 at 2.4 eV.", "Light of 589 nm lies above the direct gap, so the index there is the real part of a complex one, which we haven't tested and which can change fast with the wavelength. The index doesn't rise from 656 nm to 486, where it is 5.16 and 3.65, so it has no Abbe number.", "Sunlight (AM1.5G) offers 52.1 mA/cm² above the band gap of 0.88 eV, of which a film 500 nm thick on a mirror, with no reflection at its front, absorbs 24.6 by direct transitions. With only the radiative loss of a perfect absorber with that gap, a film's efficiency would be 13.0%. With so indirect a gap a real film also absorbs with a phonon's help, as silicon does, and could be far more efficient. That is as uncertain as the absorption near the edge.", "The shift exceeds the gap that it corrects, so the strength of the absorption near the edge is uncertain.", "Spin–orbit coupling, which is left out, narrows the least direct gap by 0.15 eV, and may move the onsets by as much.", "If this gap lies between the filled and the empty d levels of Co, HSE06 may overstate it, since in pyrite it sets such levels over 1 eV farther apart than GW does (Zhang and Jiang, 2021, Front. Chem. 9, 747972). The onsets would then be too high, and the index too low."], "on_the_method": {"known_error": "In our test on pyrite, in which so large a shift was set by d levels, this method put the edge of absorption over 1 eV too high."}}, "run_times": {"this_property": ["HSE06 single point with band energies (14 atoms, 4×4×4 k-mesh, bands at 1 k-point): 41 s on 16 vCPUs (AMD EPYC).", "HSE06 single point (14 atoms, 4×4×4 k-mesh): 62 s on 16 vCPUs (AMD EPYC).", "r²SCAN single point with independent-particle optics (14 atoms, 5×5×5 k-mesh, 187 bands, k·p interpolation between the k-points): 59 s on 4 vCPUs (AMD EPYC).", "r²SCAN single point with independent-particle optics (14 atoms, 5×5×5 k-mesh, 1 k-point for the optics, 40 empty bands): 25 s on 4 vCPUs (AMD EPYC).", "Together these used 33 vCPU-minutes."]}}